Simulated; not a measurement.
{"fragment": "CH2CH2I", "formula": "C2H4I", "covered_by": "CO*, 8 in the cell, or 7.8 a nm²", "face": "Ir(111)", "about": "Part of a network of reactions for the thermal atomic layer deposition of Ir on itself. The slab was cut from the crystal at rev-vdW-DF2's lattice (a = 3.859 Å), and is 11.1 Å thick, with its lowest 67% of atoms held. In rev-vdW-DF2's tests of this slab with Cl, CO and an adatom, a finer k-mesh than the energies' moved an energy of adsorption by up to 0.02 eV (1.0%), a wider cell (where the site was the same) by 0.05 eV (2.3%), and more held layers by 0.06 eV (2.9%), where the percentages are of those energies' mean size.", "method": "Plane-wave PAW DFT in our DFT code. rev-vdW-DF2 made the structures and vibrations, from starts that learned potentials proposed, and r²SCAN+rVV10, optB88-vdW and RPBE are single points on those structures. optB88-vdW is close kin to rev-vdW-DF2, so their agreement shows little. RPBE has no dispersion, so it binds large fragments too weakly, to the slab and to each other. A star marks what is adsorbed. Energies are electronic, with no zero-point energy unless they say so. PET-MAD ran with D3 dispersion. The slab is Ir96, with its lowest 64 atoms held, in a cell of 1.03 nm² by 27.5 Å, with a dipole correction. Its k-mesh is 2×2 shifted for structures and 3×3 shifted for energies, which are extrapolated from a Gaussian smearing of 0.2 eV. Each energy had a search for lower electronic states. rev-vdW-DF2's also tested for a magnet, and the other methods have spin only where it found one. In a bond or a structure the slab's atoms are marked (s) and the layer's (l), and z is from the slab's highest atom under the layer alone. Atoms count as bonded within 1.22 times the sum of their covalent radii plus 0.1 Å, and hollows of different stacking aren't told apart. Wavenumbers are with the slab held still, so by the reduced mass the stretch of a bond to one of its atoms is too low, by up to about half where that atom is much the lighter. The layer is held still too, so the stretch of a heavy atom's bond to one of its light atoms can be several times too low. The layer's copies are spectators, and whatever the equation names is added to them. Every structure has that same count, which stay whole on the slab but are arranged anew, and its energy is taken against the layer alone, as its own search arranged it, which needn't be the lowest way. What is added can squeeze the spectators into the rest of a small cell, which can cost more than on a wide face at this coverage. Only a metal atom that is added, bare or in a complex, may bond to spectators, and not if one of its ligands is their like. Any other bond to one counts as another species, and so as another step. Whether such a layer would form, or last at a process's temperature, isn't tested here.", "the_layer_alone_in_rev-vdW-DF2": {"copies_by_their_bonds": {"C to 1 Ir": 8}}, "known_errors": ["Against 9 binding energies of H, O and small molecules on Ru, Rh and Ir, derived from measurements, the mean absolute error was 0.33 eV (29% of the mean size) in rev-vdW-DF2, 0.49 (43%) in r²SCAN+rVV10, 0.33 (29%) in optB88-vdW and 0.29 (25%) in RPBE. In rev-vdW-DF2, all of them were too strong. RPBE's error is mostly that of NH₃ and two alkanes, which it binds too weakly or not at all. In rev-vdW-DF2, 7 differences between them of over 0.2 eV (0.61 on average) were 25% off, and 100% had the right sign. So rev-vdW-DF2 missed our pass mark (0.2 eV and 25%, with differences under 50% off and 85% right in sign). Trends between faces are barely tested. No measured case had a halogen, a precursor or a large ligand, or was on Mo or a compound.", "That check is of clean faces. Among spectators only two values were checked, water's binding among O on Ru and CO's barrier to burning among O on Rh (with 0.44 of a layer, against the measured 0.5), and the mean absolute error was 0.18 eV (20% of the mean size) in rev-vdW-DF2, 0.33 (37%) in r²SCAN+rVV10, 0.18 (21%) in optB88-vdW and 0.27 (30%) in RPBE. These are too few for a pass.", "A lower arrangement may exist. A fragment that is no step's reactant has seldom had such a start.", "Of 161 random states and tops on covered faces, a search twice as long from another seed found one lower by over 0.1 eV for 29 (18%), by 1.12 eV at most, and only a higher one for 25. It found one for 1 of the 2 that had none.", "In 14 random cases with no spin in the narrower cells, VASP's r²SCAN+rVV10 gave the saddles' heights over their two ends within 0.008 eV of this program's on average (1.0% of their mean size), and 0.04 eV at worst."], "search": "The learned potential PET-MAD relaxed 72 starts, and then 32 changes to the lowest. Some were set aside, as it broke up (23 starts). Another learned potential relaxed the lowest again. DFT relaxed 5 of the proposed structures.", "reaction": "2 CH4(g) + HI(g) → CH2CH2I* + 2.5 H2(g)", "its_energy_eV": {"covered": {"rev-vdW-DF2": 1.42, "r²SCAN+rVV10": 1.28, "optB88-vdW": 1.46, "RPBE": 3.66, "range": "2.38 eV, 122% of their mean size (0.18 eV without RPBE)", "signs": "agree"}, "clean": {"rev-vdW-DF2": 0.41, "r²SCAN+rVV10": 0.33, "optB88-vdW": 0.4, "RPBE": 1.79}}, "rise_from_the_clean_face_eV": {"rev-vdW-DF2": 1.01, "r²SCAN+rVV10": 0.94, "optB88-vdW": 1.06, "RPBE": 1.87, "range": "0.93 eV, 76% of their mean size (0.12 eV without RPBE)", "signs": "agree"}, "in_rev-vdW-DF2": {"bonded": "C to 1 Ir; I to 2 Ir", "bonded_on_the_clean_face": "C to 1 Ir; I to 1 Ir", "bonds_to_the_slab_Å": {"C1–Ir(s)": [2.17], "I7–Ir(s)": [2.74, 2.75]}, "own_bonds_Å": {"C1–H2": 1.1, "C1–H3": 1.11, "C1–C4": 1.49, "C4–H5": 1.09, "C4–H6": 1.1, "C4–I7": 2.29}, "bader_charge_e": 0.25, "bader_charges_e": {"C1": -0.11, "H2": 0.02, "H3": 0.02, "C4": -0.12, "H5": 0.08, "H6": 0.07, "I7": 0.29}, "work_function_eV": {"the_layer_alone": 6.23, "with_it": 5.49}, "wavenumbers_cm-1": "61 77 109 132 211 263 329 491 643 779 970 1011 1065 1102 1193 1385 1411 2876 3000 3002 3082", "to_the_nearest_spectators_Å": ["H2–C(l) 2.41", "H5–O(l) 2.43", "H3–C(l) 2.75"], "structure_Å": "C1 0.00 0.00 1.96; H2 -0.96 -0.46 2.24; H3 -0.16 1.09 2.01; C4 1.05 -0.33 2.96; H5 1.73 0.48 3.23; H6 0.70 -0.89 3.84; I7 2.62 -1.80 2.15; Ir(s) 0.31 -0.45 -0.14; Ir(s) 1.72 -2.87 -0.22; Ir(s) 3.05 -0.52 -0.23; C(l) -0.96 -2.83 1.81; O(l) 3.72 1.85 2.92; C(l) 0.67 3.70 1.74"}, "run_times": ["a search for a fragment's layers with the learned potential PET-MAD (136 atoms): 3,047 s on 16 vCPUs (AMD EPYC).", "anneals by molecular dynamics, and relaxations with a learned potential, and not DFT (112 atoms): 83 s on one shared H100.", "relaxations with a learned potential, and not DFT, 2 runs (112 to 119 atoms): 2 s each on one shared H100.", "rev-vdW-DF2 relaxation of a slab in our DFT code, 10 runs (112 to 119 atoms): 79 to 353 s each on 16 vCPUs (AMD EPYC, Intel Xeon).", "rev-vdW-DF2 single point on a slab in our DFT code, with a search for lower electronic states, 3 runs (112 to 119 atoms): 47 to 801 s each on 16 vCPUs (AMD EPYC, Intel Xeon).", "a search for a fragment's poses with the learned potential PET-MAD (103 atoms): 486 s on 16 vCPUs (AMD EPYC).", "a search for a fragment's poses among spectators with the learned potential PET-MAD (119 atoms): 385 s on 16 vCPUs (AMD EPYC).", "r²SCAN+rVV10 single point on a slab in our DFT code, with a search for lower electronic states, 2 runs (112 to 119 atoms): 237 to 358 s each on 16 vCPUs (AMD EPYC).", "optB88-vdW single point on a slab in our DFT code, with a search for lower electronic states, 2 runs (112 to 119 atoms): 72 to 150 s each on 16 vCPUs (AMD EPYC, Intel Xeon).", "RPBE single point on a slab in our DFT code, with a search for lower electronic states, 2 runs (112 to 119 atoms): 49 to 82 s each on 16 vCPUs (AMD EPYC).", "rev-vdW-DF2 force constants of an adsorbate by finite differences in our DFT code, 2 runs (119 atoms): 502 to 1,273 s each on 16 vCPUs (AMD EPYC, Intel Xeon)."]}